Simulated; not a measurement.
{"formula": "Cd2SeS", "space_group": "P3m1", "property": "point defect", "of": {"defect": "In on Cd's site", "site": ["Cd", "1b", "1/3", "2/3", 0.4787]}, "method": {"name": "HSE06 supercell at one k-point, with the atoms held where r²SCAN+rVV10 left them after a search in PBEsol, and corrected for its size", "program": "VASP 6.6.1, with our DFT code for the band gap and the permittivities, and pydefect 0.10.1 for the correction", "known_error": "Twenty donors' levels were 0.13 eV from measured ones on average, but the eight deeper than 0.1 eV were 0.3 off and the worst 1.2."}, "notes": ["Charges from +1 to −1 were calculated, in a supercell of 48 atoms whose images lie 10.9 Å apart. There, at one mean-value k-point, away from Γ, VASP relaxed twelve defect structures with PBEsol, and then, with r²SCAN+rVV10, the best at each charge that the defect held. A relaxation stops, often at its first step in the second functional, once it is predicted to gain under 4 meV more in the first or 8 meV in the second, and that gain is counted. One that runs out of steps may have up to 50 meV left. The size correction (after Kumagai and Oba) uses a static permittivity of 9.1 to 9.6 by axis. Of two sites it is on the one that is lowest at a charge of +1, by 0.16 eV in PBEsol. Its other charges were started only there, and on another site its levels may differ.", "Only the nearest neighbours are listed, so longer bonds may be left out.", "A shallow level's depth isn't the hybrid's own, since the model takes its mass and permittivity from the study in r²SCAN.", "The remaining notes are on the crystal's structure and ground state.", "The gap in r²SCAN+rVV10 is typically 20 to 30% too narrow, by our tests."], "values": {"host_band_gap_eV": 1.73, "stable_charges": [1, 0], "transition_levels": [{"charges": "+1/0", "above_valence_band_eV": 1.71, "below_conduction_band_eV": 0.02, "kind": "shallow donor"}]}, "structure": {"cell": {"a": 4.227, "c": 6.896}, "sites": [["Cd", "1a", 0, 0, 0], ["Cd", "1b", "1/3", "2/3", 0.4787], ["Se", "1a", 0, 0, 0.6162], ["S", "1b", "1/3", "2/3", 0.111]], "relaxed_in": "r²SCAN+rVV10", "starting_structure": "a calculated one from the Materials Project"}, "ground_state": {"method": "r²SCAN+rVV10", "program": "our DFT code", "energy_above_hull_meV_per_atom": 7, "magnetic_order": "none"}, "notes_on_the_results": {"notes": ["VASP then ran HSE06 on two of the defect's structures and on the perfect cell, with the atoms held. Those are the states that were stable in r²SCAN or might become so, and the hybrid hasn't tested any other charge. The valence-band top is the perfect cell's highest level, moved by r²SCAN's step from its k-point to the true top, and the gap of 1.7 eV is HSE06's by our DFT code.", "As the Fermi level rises through the gap, the defect's charge goes from +1 to 0. (+1/0) is shallow: no deeper state of its electron was found, and a hydrogen-like model with a calculated band mass of 0.14 free-electron masses binds it by roughly 0.022 eV. No negative state was found to be stable in the gap.", "Counting from the valence-band top, the study from r²SCAN+rVV10's energies, in the same gap, has (+1/0) shallow, about 0.022 eV from the conduction-band bottom by a hydrogen-like model.", "At a charge of +1, it has 1 S at 2.48 Å and 3 Se at 2.56 Å, where Cd had 1 S at 2.54 Å and 3 Se at 2.62 Å.", "At a charge of −1 the extra electrons spread widely from each of the search's usual starting structures that settled in PBEsol, whose conduction band lies too low. So four distorted starting structures were relaxed again at a k-point where that band lies 0.76 eV higher. The lowest structure that kept those electrons localised was relaxed in r²SCAN+rVV10 at the usual k-point, and kept them there too."]}, "run_times": {"this_property": ["Our DFT code, r²SCAN single point, 2 runs (4 atoms): 7 s (144 k-points) and 11 s (450 k-points) on 4 vCPUs (AMD EPYC).", "Our DFT code, r²SCAN single point with band energies, 3 runs (4 atoms): from 7 s (144 k-points, bands at 3 k-points) to 11 s (240 k-points, bands at 4 k-points) on 4 vCPUs (AMD EPYC), summing to 28 s.", "Our DFT code, HSE06 single point (4 atoms, 196 k-points): 14 s on 16 vCPUs (AMD EPYC).", "Our DFT code, r²SCAN DFPT Γ-point phonons, permittivity and Born charges with their ground state (4 atoms, 243 k-points, further k-points of its own for the field's response): 39 s on 16 vCPUs (AMD EPYC).", "pydefect, finite-size charge corrections, 13 runs: 2 to 4 s each on 4 vCPUs, summing to 38 s.", "Its runs, timed or not, include those on the perfect crystal, and the semilocal search for the defect's structures."]}}